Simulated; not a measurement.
{"formula": "Ba4SnP", "space_group": "C2/c", "property": "Bader charges", "method": {"name": "r²SCAN, with Bader's analysis of the density", "program": "our DFT code", "known_error": "In our tests on over 100 crystals, our DFT code's and VASP's mean charges of an element differed by 0.01 e in the median, and by about 0.3 e at most, in perchlorates, where our DFT code's match a calculation with all the electrons."}, "notes": ["Sites are numbered by element in the order of the structure's list, and are given only where an element's atoms differ by 0.05 e or more.", "A Bader charge is not an oxidation state: in a salt it's usually smaller, and in an alloy it also counts how the atoms share the space.", "Our own script averages the atoms' charges, and gives any maximum of the density on a bond between two like atoms of a non-metal or metalloid to those atoms.", "Electrons between the atoms, as in an electride, count as an atom's unless the density has a maximum there.", "The values leave out spin–orbit coupling."], "caution": "The crystal's structure or ground state is in some doubt; see the notes after the results.", "values": {"mean_charges_e": {"Ba": 1.06, "Sn": -2.29, "P": -1.96}, "charges_of_unlike_sites_e": {"Ba1": 0.92, "Ba2": 1.2}, "mean_basin_volumes_Å3": {"Ba": 41.1, "Sn": 73.3, "P": 46.4}}, "structure": {"cell": {"a": 10.456, "b": 16.767, "c": 8.075, "beta": 126.56}, "sites": [["Ba", "8f", 0.1365, 0.2014, 0.1369], ["Ba", "8f", 0.2389, 0.4646, 0.2688], ["Sn", "4e", 0, 0.6341, 0.25], ["P", "4e", 0, 0.0576, 0.25]], "relaxed_in": "r²SCAN", "starting_structure": "a calculated one from the Alexandria database"}, "ground_state": {"method": "r²SCAN", "program": "our DFT code", "energy_above_hull_meV_per_atom": 68, "magnetic_order": "ferromagnetic", "kind_of_order_is_decided_in_this_method": false}, "notes_on_the_results": {"notes": ["The remaining notes are on the crystal's structure and ground state.", "The magnetic order is undecided, since a rougher run with opposed spins, which are slight within the atomic spheres, ended near or below parallel spins and wasn't followed up. DFT often gives a metal weak moments that the real one lacks, so this one's may not be real."]}, "run_times": {"this_property": ["Our DFT code, r²SCAN single point with Bader charges (12 atoms, 175 k-points, spin-polarised): 51 s on 16 vCPUs (AMD EPYC)."]}}